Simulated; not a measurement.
{"formula": "AuScS2", "space_group": "R-3m", "property": "spin–orbit splittings at the band edges", "method": {"name": "r²SCAN with spin–orbit coupling", "program": "dft", "known_error": "In our tests on 11 semiconductors with no atom heavier than tellurium, r²SCAN's split-off energies were typically 5% under the measured ones (in Carrier and Wei, arXiv:cond-mat/0403409), while its gaps are usually too narrow, and its spin splittings have had only one test against measurement (Sakano et al., arXiv:1205.3005)."}, "notes": ["The bands, and so the gap, were made self-consistent with spin–orbit coupling, with no atom moved.", "The crystal has an inversion, which with time reversal keeps every level twofold, so no band's spins are split.", "Coordinates of k are in the reciprocal axes of the conventional cell.", "The remaining notes are on the crystal's structure and ground state.", "The gap in r²SCAN is typically 20 to 30% too narrow, by our tests.", "With spin–orbit coupling a gap in r²SCAN is usually too narrow, so it needn't be nearer the real one than the gap without."], "structure": {"cell": {"a": 3.793, "c": 21.913}, "sites": [["Au", "3a", 0, 0, 0], ["Sc", "3b", 0, 0, 0.5], ["S", "6c", 0, 0, 0.1044]], "relaxed_in": "r²SCAN", "starting_structure": "a calculated one, made by putting other elements into a structure from the Materials Project or the Crystallography Open Database and relaxing it with the learned potential PET-OMat"}, "values": {"r²SCAN_gap_without_the_coupling_eV": 1.41, "r²SCAN_gap_with_the_coupling_eV": 1.27, "valence_top_at": "zone-boundary point k = (0, 0, 1.5)", "conduction_bottom_at": "near k = (0, 0.4, 1.47)", "valence_spin_splitting_meV": 0, "valence_spin_splitting_coefficient_α_eV_Å": 0, "conduction_spin_splitting_meV": 0, "conduction_spin_splitting_coefficient_α_eV_Å": 0}, "ground_state": {"method": "r²SCAN", "program": "dft", "energy_above_hull_meV_per_atom": 24, "magnetic_order": "none"}, "notes_on_the_results": {"notes": ["Without the coupling, neither edge is a threefold level that lies clear of the other bands, so no split-off energy is given."]}, "run_times": {"this_property": ["r²SCAN+SOC single point with band energies (4 atoms, 108 k-points, with a search for the band edges over many further k-points): 6 s on 16 vCPUs (AMD EPYC)."]}}